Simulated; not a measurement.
{"formula": "Mn13Si3", "space_group": "P4mm", "property": "surface energy and work function", "of": {"face": "(0 0 1)", "terminations": ["Mn, with 2 Si at 0.12 Å, Mn at 0.22 Å, 4 Mn at 1.87 Å and Mn2Si at 3.66 Å beneath it as cut", "4 Mn, with Mn at 1.73 Å beneath it as cut"]}, "method": {"name": "r²SCAN on a slab", "program": "dft", "known_error": "In our r²SCAN tests on four faces of Fe and Ni, work functions were 0.25 to 1.0 eV too low, and Fe's mean surface energy matched measurement; other magnets' are untested."}, "notes": ["The slab was started in the crystal's magnetic order, and no other was tried at the face.", "The surface stress is rough: in our test on one face of a metal, it went from 0.8 to 1.9 N/m with the mesh and the thickness.", "The moments are sizes, for each element's outermost atoms, however deep those lie. Each is within a sphere whose radius is about 0.4 of its atom's shortest bond, so a change in that bond at the face changes the value by that alone.", "The cut breaks 28.4 Mn–Mn (2.54 to 2.61 Å) and 28.4 Mn–Si (2.57 Å) bonds per nm², for the two new faces together.", "The slab's two sides differ, so its energy and stress are their means, and any pair of numbers is in the order of the terminations.", "The slab is bare and stoichiometric. A learned potential (PET-OMat) chose its cut and starting positions, from which r²SCAN relaxed it, with its middle held. A reconstruction may have been missed, and no other thickness was tried.", "The remaining notes are on the crystal's structure and ground state.", "r²SCAN can give a metal moments that are too large, or that the real one lacks, and can choose the wrong order.", "r²SCAN's large moments on Mn made several metals' volumes over 5% too large in our tests."], "caution": "The crystal's structure or ground state is in some doubt; see the notes after the results.", "values": {"mean_surface_energy_J_per_m2": 1.87, "work_function_eV": [3.99, 4.12], "mean_tensile_surface_stress_averaged_over_directions_N_per_m": 0.7, "outer_atoms_move_out_from_slab_middle_A": [{"Mn": 0.19}, {"Mn": 0.01}], "moment_within_spheres_of_topmost_atoms_μB": [{"Mn": 4.08}, {"Mn": 3.82}], "their_moment_within_spheres_in_the_crystal_μB": [{"Mn": 3.26}, {"Mn": 2.61}]}, "structure": {"cell": {"a": 5.304, "c": 7.131}, "sites": [["Mn", "1a", 0, 0, 0], ["Mn", "1a", 0, 0, 0.4734], ["Mn", "1b", 0.5, 0.5, 0.5038], ["Mn", "2c", 0.5, 0, 0.9878], ["Mn", "4d", 0.2473, 0.2473, 0.7359], ["Mn", "4d", 0.2571, 0.2571, 0.2426], ["Si", "1b", 0.5, 0.5, 0.9826], ["Si", "2c", 0.5, 0, 0.4899]], "relaxed_in": "r²SCAN", "starting_structure": "a calculated one, made by putting other elements into a structure from the Materials Project or the Crystallography Open Database and relaxing it with the learned potential PET-OMat", "slab": {"atoms": 32, "thickness_A": 14.3, "surface_cell": {"a": 5.3, "b": 5.3, "gamma": 90.0}}}, "ground_state": {"method": "r²SCAN", "program": "dft", "energy_above_hull_meV_per_atom": 60, "magnetic_order": "antiferromagnetic", "kind_of_order_is_decided_in_this_method": false}, "notes_on_the_results": {"notes": ["Another cut of this face gives 1.85 J/m², as the mean of its two sides.", "The remaining notes are on the crystal's structure and ground state.", "The crystal's relaxation began in space group Pm-3m with 16 atoms in the primitive cell, and didn't keep that symmetry.", "The magnetic order is undecided, since the lowest states are too close to rank with confidence."]}, "run_times": {"this_property": ["The learned potential PET-OMat, first guess at the structure, which DFT may not use (32 atoms): 8 s on 4 vCPUs (Intel Xeon).", "The learned potential PET-OMat, screening and relaxations of candidate slabs, 3 runs (at most 96 atoms): from 61 s (1 face) to 79 s (5 faces) on 16 vCPUs, summing to 3.4 min.", "r²SCAN relaxation in a fixed cell, 5 runs (spin-polarised, cell with vacuum): from 70 s (32 atoms, 49 k-points, 5 steps) to 5.1 min (96 atoms, 21 k-points, 7 steps) on 16 vCPUs, summing to 15 min.", "r²SCAN relaxation in a fixed cell (32 atoms, 49 k-points, spin-polarised, cell with vacuum, 9 steps): 5.2 min on 4 vCPUs (Intel Xeon 6975P-C).", "r²SCAN single point, 9 runs (spin-polarised): from 89 s (32 atoms, 121 k-points, cell with vacuum) to 9.7 min (96 atoms, 44 k-points, cell with vacuum) on 16 vCPUs, summing to 37 min.", "Together these used 15 vCPU-hours.", "These runs were for 6 cuts of its faces together."]}}